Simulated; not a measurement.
{"formula": "Sc(HPO4)(H2PO4)·H2O", "space_group": "P2_1/c", "property": "refractive index and optical absorption", "method": {"name": "r²SCAN by independent particles, moved to HSE06's gap, without excitons, local fields, phonons or spin–orbit coupling", "program": "dft", "known_error": "In our tests on 54 crystals with direct gaps over 1.2 eV, it missed the refractive index measured below the gap by 3% on average, while Abbe numbers were about a quarter too high, and absorption near the edge was often only half the measured."}, "notes": ["The onsets share the error of HSE06's gap. In our tests on 19 crystals other than halides to which it gave over 6 eV, HSE06 missed the measured gap, mostly an edge of absorption, by 0.65 eV on average, and was usually too narrow.", "The remaining notes are on the crystal's structure and ground state.", "The gap in r²SCAN is typically 20 to 30% too narrow, by our tests."], "caution": "The crystal's structure or ground state is in some doubt; see the notes after the results.", "values": {"refractive_index_at_long_wavelengths": 1.57, "electronic_permittivity": 2.47, "refractive_index_at_589_nm": 1.58, "refractive_index_at_589_nm_by_polarisation": {"at 24° from c": 1.57, "along b": 1.59, "at 30° from a": 1.6}, "birefringence_at_long_wavelengths": 0.025, "birefringence_at_589_nm": 0.026, "abbe_number": 68, "onset_of_direct_absorption_at_1_per_μm_eV": 7.1, "onset_above_band_gap_eV": 0.11, "onset_of_direct_absorption_at_10_per_μm_eV": 7.27, "direct_absorption_at_589_nm_per_μm": 0, "efficiency_of_an_ideal_solar_cell_0.5_μm_thick_by_direct_absorption_percent": 0.0}, "structure": {"cell": {"a": 5.343, "b": 8.965, "c": 14.812, "beta": 96.15}, "sites": [["Sc", "4e", 0.238, 0.0251, 0.3456], ["H", "4e", 0.1423, 0.4924, 0.3575], ["H", "4e", 0.2461, 0.1894, 0.9385], ["H", "4e", 0.2401, 0.7085, 0.0441], ["H", "4e", 0.3445, 0.1892, 0.177], ["H", "4e", 0.4205, 0.4992, 0.4016], ["P", "4e", 0.2254, 0.1634, 0.5627], ["P", "4e", 0.2827, 0.7574, 0.6914], ["O", "4e", 0.0432, 0.6169, 0.9269], ["O", "4e", 0.0881, 0.6251, 0.2082], ["O", "4e", 0.2538, 0.0363, 0.9104], ["O", "4e", 0.2372, 0.6122, 0.7396], ["O", "4e", 0.2444, 0.1978, 0.4588], ["O", "4e", 0.2598, 0.7106, 0.5879], ["O", "4e", 0.2923, 0.1833, 0.1096], ["O", "4e", 0.4176, 0.0455, 0.5918], ["O", "4e", 0.4482, 0.186, 0.2812]], "relaxed_in": "r²SCAN", "starting_structure": "a measured one from the Crystallography Open Database"}, "ground_state": {"method": "r²SCAN", "program": "dft", "energy_above_hull_meV_per_atom": 14, "magnetic_order": "none"}, "notes_on_the_results": {"notes": ["Every transition is moved up by 1.50 eV, which makes the least direct gap 6.99 eV, as in HSE06. That is also its band gap.", "The transition across r²SCAN's least direct gap, at Γ, is weak: its Kane energy 2|p|²/m is 0.07 eV, as a mean over polarisations. That is summed over the 2 transitions within about 0.03 eV of the lowest. The first transition at that point whose mean Kane energy is 1 eV or more lies 0.23 eV higher.", "Some polarisation reaches 1 per μm at 7.01 eV, and at 7.29 eV all of them do, a spread of 0.28 eV. The first polarisation lies along b and the last at 9° from c, 90° apart.", "Up to 14 eV, the mean ε₂, smoothed by 0.1 eV, has peaks of 1.9 at 7.8 eV, 1.5 at 9.8 eV and 2.7 at 12.7 eV.", "The remaining notes are on the crystal's structure and ground state.", "The crystal's relaxation moved far from the starting structure."]}, "run_times": {"this_property": ["HSE06 single point with band energies (68 atoms, 18 k-points, bands at 6 k-points): 50 s on 32 vCPUs (AMD EPYC).", "r²SCAN single point with independent-particle optics (68 atoms, 24 k-points, 348 bands, k·p interpolation between the k-points): 84 s on 16 vCPUs (AMD EPYC).", "r²SCAN single point with independent-particle optics (68 atoms, 24 k-points, 1 k-point for the optics, 132 empty bands): 33 s on 16 vCPUs (AMD EPYC).", "Together these used 58 vCPU-minutes."]}}